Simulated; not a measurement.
{"formula": "C16H36Cu2F12N6O4P2", "space_group": "P-1", "property": "relaxed structure and formation energy", "method": {"name": "r²SCAN+rVV10", "program": "dft", "known_error": "On molecular and organic crystals with hydrogen in our tests, none with a Hubbard U, it put 14 formation energies 0.1 eV per atom below their measured enthalpies, and made volumes 5% too small, on average. Its competing phases and elements may have used any of our builds. Put on one zero, their energies agreed within 0.13 meV per atom in nine of ten, but about one magnetic run in fifty ended in another state."}, "notes": ["The hull is built from a list of measured and predicted phases of these elements, in the same method. Most of those were relaxed by a learned potential and then loosely by DFT, which in a few left the potential's cell as it was.", "In our tests the cohesive energies of 22 transition metals missed by 0.4 eV per atom on average, and a compound carries its elements' errors in proportion.", "The formation energy leaves out zero-point energy, which matters with so much hydrogen, and in our tests those of compounds rich in N–H bonds lay 0.06 to 0.19 eV per atom below their measured enthalpies.", "The cohesive energy is relative to free atoms, and not to free molecules.", "An organic compound can lie far above the hull and still keep, since its bonds change only over high barriers.", "The groups are judged by their atoms' distances, and leave out bonds to metals.", "A label such as N1 counts that element's sites, in the structure's order.", "Our list of phases has no other structure of this formula, so none was compared.", "r²SCAN binds monovalent Cu in oxides too weakly against divalent Cu and the metal, by about 0.1 eV for each Cu atom in our test against measurement. So it makes Cu₂O unstable against CuO and Cu, though the real one is stable.", "Its gap is called direct or indirect in the zone of the magnetic cell, which is twice as large as the crystal's primitive cell and folds its bands.", "Without a U, the gap in r²SCAN+rVV10 of a compound with moments on an open d shell can be several times too narrow.", "r²SCAN+rVV10 can choose the wrong magnetic order, or give one to a crystal that really has none."], "caution": "Some of these results are doubtful; see the notes after them.", "values": {"formation_energy_eV_per_atom": -0.774, "energy_above_hull_meV_per_atom": 154, "cohesive_energy_eV_per_atom": 4.28, "band_gap_eV": 1.69, "gap_is_direct": true, "least_direct_gap_eV": 1.69, "density_g_per_cm3": 1.95, "volume_Å3_per_atom": 8.65, "magnetic_order": "antiferromagnetic", "kind_of_order_is_decided_in_this_method": false, "net_moment_μB_per_formula_unit": 0.0, "covalent_groups_of_non_metals_per_formula_unit": {"C12H30N6": 1, "C2H3O2": 2, "PF6": 2}, "dimensions_of_bonding": 0, "is_polar": false, "nearest_neighbours_Å": {"N–H": 1.02, "H–C": 1.09, "C–O": 1.23, "P–F": 1.61, "Cu–O": 1.99}, "neighbours": {"N1, N2 and N3": "1 H at 1.02 Å, 2 C at 1.47 to 1.49 Å (C–N–C 109 to 118°) and 1 Cu at 2.00 to 2.02 Å", "H1, H2, H3, H4, H5, H6, H9, H11, H12, H13, H14, H15, H16, H17 and H18": "1 C at 1.09 Å", "H7 and H10": "1 N at 1.02 Å, facing 1 F at 2.08 to 2.10 Å (N–H···F 144 to 146°)", "H8": "1 N at 1.02 Å, facing 1 O at 2.29 Å (N–H···O 125°)", "Cu": "2 O at 1.99 and 2.25 Å and 3 N (1 at 2.00 and 2 at 2.02 Å) [distorted CuO₂N₃ square pyramid; 1 more O at 2.79 Å]", "C1, C3, C4, C5, C7 and C8": "2 H at 1.09 Å (106 to 109° apart), 1 N at 1.47 to 1.49 Å and 1 C at 1.51 to 1.52 Å (N–C–C 106 to 115°)", "C2": "2 O at 1.23 and 1.30 Å (123° apart) and 1 C at 1.51 Å", "C6": "3 H at 1.09 Å and 1 C at 1.51 Å", "P": "6 F (2 at 1.61, 3 at 1.62 and 1 at 1.63 Å)", "O1": "1 C at 1.23 Å", "O2": "1 C at 1.30 Å and 2 Cu at 1.99 and 2.25 Å", "F1, F2, F3, F4, F5 and F6": "1 P at 1.61 to 1.63 Å"}, "shortest_distances_of_other_pairs_Å": {"Cu–Cu": 3.12}, "lowest_mixture_of_other_formulas": [{"formula": "NH4HF2", "space_group": "Pmna", "share_of_atoms": 0.376, "formation_energy_eV_per_atom": -1.183, "structure_is_from": "the Materials Project"}, {"formula": "C", "share_of_atoms": 0.179}, {"formula": "NH4HPO3F", "space_group": "P-1", "share_of_atoms": 0.141, "formation_energy_eV_per_atom": -1.442, "structure_is_from": "the Materials Project"}, {"formula": "CH4", "space_group": "I-43m", "share_of_atoms": 0.128, "formation_energy_eV_per_atom": -0.258, "structure_is_from": "the Materials Project"}, {"formula": "PNH3F5", "space_group": "P2_1/c", "share_of_atoms": 0.086, "formation_energy_eV_per_atom": -1.989, "structure_is_from": "the Materials Project"}, {"formula": "(NH4)2PO3F", "space_group": "P2_1/c", "share_of_atoms": 0.064, "formation_energy_eV_per_atom": -1.196}, {"formula": "Cu", "share_of_atoms": 0.026}], "energy_above_that_mixture_meV_per_atom": 154}, "structure": {"cell": {"a": 8.963, "b": 9.118, "c": 9.236, "alpha": 85.76, "beta": 63.74, "gamma": 86.43}, "sites": [["N", "2i", 0.1169, 0.1748, 0.1451], ["N", "2i", 0.1772, 0.6668, 0.7366], ["N", "2i", 0.23, 0.2998, 0.8372], ["H", "2i", 0.0092, 0.0238, 0.3498], ["H", "2i", 0.0804, 0.7189, 0.5692], ["H", "2i", 0.0884, 0.9587, 0.7798], ["H", "2i", 0.1423, 0.4716, 0.6499], ["H", "2i", 0.1578, 0.0215, 0.9731], ["H", "2i", 0.1797, 0.5072, 0.3165], ["H", "2i", 0.1837, 0.2194, 0.195], ["H", "2i", 0.1844, 0.2485, 0.7712], ["H", "2i", 0.2579, 0.8197, 0.5322], ["H", "2i", 0.2682, 0.7088, 0.7575], ["H", "2i", 0.2903, 0.6734, 0.2665], ["H", "2i", 0.307, 0.0073, 0.0492], ["H", "2i", 0.3341, 0.5522, 0.5329], ["H", "2i", 0.3569, 0.5257, 0.132], ["H", "2i", 0.363, 0.486, 0.8156], ["H", "2i", 0.4105, 0.2544, 0.9207], ["H", "2i", 0.4253, 0.1358, 0.771], ["H", "2i", 0.4435, 0.3796, 0.644], ["Cu", "2i", 0.0248, 0.3355, 0.0461], ["C", "2i", 0.0276, 0.8976, 0.7247], ["C", "2i", 0.1423, 0.6513, 0.1406], ["C", "2i", 0.1422, 0.7759, 0.6266], ["C", "2i", 0.2319, 0.0853, 0.0113], ["C", "2i", 0.2435, 0.5266, 0.6572], ["C", "2i", 0.2497, 0.5867, 0.2185], ["C", "2i", 0.3287, 0.4247, 0.7384], ["C", "2i", 0.3388, 0.1923, 0.8778], ["P", "2i", 0.3869, 0.1806, 0.3557], ["O", "2i", 0.093, 0.7811, 0.1536], ["O", "2i", 0.1048, 0.5605, 0.0602], ["F", "2i", 0.1977, 0.2486, 0.4217], ["F", "2i", 0.3273, 0.0288, 0.3228], ["F", "2i", 0.3503, 0.121, 0.5359], ["F", "2i", 0.4234, 0.8835, 0.713], ["F", "2i", 0.4236, 0.2436, 0.1739], ["F", "2i", 0.4468, 0.3348, 0.3862]], "relaxed_in": "r²SCAN+rVV10", "before_relaxation": {"source": "a measured one from the Crystallography Open Database", "space_group": "C2", "cell": {"a": 16.313, "b": 9.823, "c": 9.306, "beta": 97.01}, "sites": [["N", "4c", 0.0381, 0, 0.1822], ["N", "4c", 0.0394, 0.5889, 0.1801], ["N", "4c", 0.129, 0.8006, 0.3227], ["H", "4c", 0.0061, 0.5642, 0.7784], ["H", "4c", 0.0086, 0.0237, 0.7795], ["H", "4c", 0.0511, 0.4146, 0.0805], ["H", "4c", 0.0557, 0.1839, 0.0817], ["H", "4c", 0.0678, 0.6795, 0.4511], ["H", "4c", 0.0816, 0.9274, 0.4629], ["H", "4c", 0.0834, 0.5393, 0.9996], ["H", "4c", 0.0854, 0.0596, 0.9955], ["H", "4c", 0.0979, 0.1238, 0.3413], ["H", "4c", 0.1039, 0.4719, 0.3313], ["H", "4c", 0.1595, 0.0544, 0.2463], ["H", "4c", 0.1606, 0.5568, 0.2394], ["H", "4c", 0.1645, 0.6589, 0.477], ["H", "4c", 0.1776, 0.7958, 0.2844], ["H", "4c", 0.1775, 0.9456, 0.4626], ["H", "4c", 0.2316, 0.7546, 0.9763], ["H", "4c", 0.2326, 0.9005, 0.9082], ["H", "4c", 0.2477, 0.7722, 0.8147], ["Cu", "4c", 0.0361, 0.7987, 0.1629], ["C", "4c", 0.0388, 0.5079, 0.0514], ["C", "4c", 0.0421, 0.0917, 0.0499], ["C", "4c", 0.1105, 0.0398, 0.2938], ["C", "4c", 0.1107, 0.5596, 0.2864], ["C", "4c", 0.1177, 0.6748, 0.4041], ["C", "4c", 0.1257, 0.9301, 0.4017], ["C", "4c", 0.1271, 0.7968, 0.8423], ["C", "4c", 0.2179, 0.8065, 0.8896], ["P", "4c", 0.1312, 0.3001, 0.6901], ["O", "4c", 0.079, 0.7978, 0.9423], ["O", "4c", 0.098, 0.7998, 0.7143], ["F", "4c", 0.0676, 0.4079, 0.6279], ["F", "4c", 0.0693, 0.1776, 0.6322], ["F", "4c", 0.0918, 0.2964, 0.8369], ["F", "4c", 0.1694, 0.3068, 0.5441], ["F", "4c", 0.1894, 0.1805, 0.7552], ["F", "4c", 0.1996, 0.4023, 0.7478]]}}, "measured": ["The calculation began from the structure of COD 4332935 (Barker et al., Inorganic Chemistry, 2006, doi:10.1021/ic0611140)."], "notes_on_the_results": {"notes": ["DFT reaches this structure both by itself and after a learned potential has taken the relaxation's first steps. No distortion of lower symmetry was looked for, except any that an order of spins or orbitals brings, so the crystal may be unstable against one.", "The formula unit of a net moment is C8H18CuF6N3O2P.", "The lowest orders that were compared lie within 1 meV per magnetic atom of each other, so in this method the crystal would order only below about 10 K, if at all, unless other pairs of spins couple more strongly.", "Its volume ends 9% smaller than in the measured structure from which it began. The calculation leaves out thermal and zero-point expansion.", "The crystal's relaxation began in space group C2 with 78 atoms in the primitive cell, and didn't keep that symmetry.", "Through its 3 N and 2 O, Cu shares an edge with 1 Cu. Through its 6 F, P shares no corner. That count leaves out C.", "The strongest bonds, judged by their lengths, form separate Cu₂C₁₆O₄N₆H₃₆ and PF₆ groups, and the shortest contact between those is H–H at 2.04 Å. That joins two of one kind of part, and not parts of different kinds. Between atoms other than H it is F–F at 2.84 Å.", "The formation energy is relative to N₂ molecules, H₂ molecules, fcc Cu, graphite, black P (measured enthalpies usually start from red P or else from white P, which lies higher), O₂ molecules and F₂ molecules.", "The magnetic order is undecided, since the lowest states are too close to rank with confidence.", "The gap depends on the order: in r²SCAN+rVV10 and on the same k-points, another state, with a net moment of 1.0 μB per formula unit, has a gap that is 0.08 eV narrower."]}, "run_times": {"relaxation_and_ground_state": ["The learned potential PET-MAD, first guess at the structure, which DFT may not use (78 atoms): 48 s on 4 vCPUs (AMD EPYC).", "r²SCAN+rVV10 single point, 30 runs: from 11 s (78 atoms, 12 k-points, light settings) to 97 s (156 atoms, 24 k-points, spin-polarised, light settings) on 16 vCPUs, summing to 14 min.", "r²SCAN+rVV10 relaxation, 13 runs (spin-polarised): from 41 s (78 atoms, 60 k-points, 2 steps) to 8.1 min (156 atoms, 12 k-points, 18 steps) on 16 vCPUs, summing to 36 min.", "r²SCAN+rVV10 single point with band energies, 2 runs (156 atoms, 32 k-points, spin-polarised): 2.6 min (bands at 46 k-points) and 7.3 min (bands at 56 k-points) on 16 vCPUs.", "Together these used 16 vCPU-hours."]}}